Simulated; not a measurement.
{"formula": "Y2CoSn3", "space_group": "Cm", "property": "Mössbauer parameters", "of": {"nucleus": "119Sn"}, "method": {"name": "r²SCAN", "program": "dft", "known_error": "In our tests its isomer shifts missed 27 measured ones by 0.12 mm/s on average, and its splittings were typically a quarter off, and too large for tin(II)."}, "notes": ["The parameters are for atoms at rest. Velocities are for the γ ray of 23.87 keV. The splitting has the sign of eQVzz, for the excited level's tabulated quadrupole moment Q of −132 mb (Stone, IAEA, INDC(NDS)-0833, 2021). A site's number counts its element's sites in the structure's order.", "The hyperfine field rests on the calculated magnetic order, leaves out its orbital and dipolar parts, and isn't given as a value. At Sb in Pd₂MnSb it was 15% too large (Phys. Rev. C 13, OSTI 7362589).", "The isomer shift is against CaSnO₃ or SnO₂, from the density at the nucleus by a straight line that is fitted to the measured shifts of 27 sites. How well it ranks similar crystals hasn't been tested.", "Spin–orbit coupling is left out, which can move the gradients at and beside Sn. In our tests it moved some heavy elements' by next to nothing, and Bi's in Bi₂Se₃ by over half.", "The gradients are those of the magnetic state, whose order, uneven filling of the orbitals or slight distortion can give a site a gradient or an asymmetry that the structure's symmetry forbids.", "The remaining notes are on the crystal's structure and ground state.", "r²SCAN puts the magnetic metals Cr, Fe and Co too low in energy beside many of their compounds, so one that has been made can seem unstable, most of all where that element is among its competing phases.", "r²SCAN can give a metal moments that are too large, or that the real one lacks, and can choose the wrong order."], "caution": "The crystal's structure or ground state is in some doubt; see the notes after the results.", "values": {"sites": {"Sn1": {"isomer_shift_mm_per_s": 2.0, "quadrupole_splitting_mm_per_s": 1.17, "Vzz_1e21_V_per_m2": -13.7, "asymmetry": 0.43, "Vzz_axis": "towards a neighbouring Co", "contact_hyperfine_field_T": null}, "Sn2": {"isomer_shift_mm_per_s": 1.98, "quadrupole_splitting_mm_per_s": 0.57, "Vzz_1e21_V_per_m2": -6.73, "asymmetry": 0.28, "Vzz_axis": "at 63° to its shortest bond (to Co)", "contact_hyperfine_field_T": null}, "Sn3": {"isomer_shift_mm_per_s": 1.9, "quadrupole_splitting_mm_per_s": 2.15, "Vzz_1e21_V_per_m2": -24.1, "asymmetry": 0.7, "Vzz_axis": "along b", "contact_hyperfine_field_T": null}}, "mean_isomer_shift_mm_per_s": 1.96}, "structure": {"cell": {"a": 10.975, "b": 4.546, "c": 7.25, "beta": 129.41}, "sites": [["Y", "2a", 0, 0, 0], ["Y", "2a", 0.1272, 0, 0.6022], ["Co", "2a", 0.3751, 0, 0.558], ["Sn", "2a", 0.3899, 0, 0.2083], ["Sn", "2a", 0.661, 0, 0.9183], ["Sn", "2a", 0.7509, 0, 0.4259]], "relaxed_in": "r²SCAN", "starting_structure": "a calculated one from the Alexandria database"}, "ground_state": {"method": "r²SCAN", "program": "dft", "energy_above_hull_meV_per_atom": 120, "magnetic_order": "antiferromagnetic"}, "notes_on_the_results": {"notes": ["At Sn1 the calculation gives a contact hyperfine field of size 5.9 T.", "At Sn2 the calculation gives a contact hyperfine field of size 1.7 T.", "At Sn3 the calculation gives a contact hyperfine field of size 0.1 T.", "By Löwdin's projections, Sn1's valence shell holds 1.42 s and 2.89 p electrons, of which the p orbital along the axis of Vzz holds 1.09 electrons, and the two across it 0.90 each on average; Sn2's valence shell holds 1.38 s and 2.90 p electrons, of which the p orbital along the axis of Vzz holds 1.05 electrons, and the two across it 0.92 each on average; Sn3's valence shell holds 1.41 s and 2.94 p electrons, of which the p orbital along the axis of Vzz holds 1.13 electrons, and the two across it 0.90 each on average. These counts move charge from anions to cations, so they compare only between sites with like neighbours, and to about 0.03 electron. In our tests such counts followed large changes of a gradient, but not always those of about 10%. In a few test crystals an s electron was worth about +3.6 mm/s of shift, and a p electron −0.4.", "The remaining notes are on the crystal's structure and ground state.", "In its magnetic order, a distortion strains the crystal by up to 0.3%, which is averaged out in the structure that is given."]}, "run_times": {"this_property": ["r²SCAN single point with electric field gradients, 2 runs (12 atoms, spin-polarised): 5.2 min (336 k-points) and 6.1 min (756 k-points) on 16 vCPUs (AMD EPYC).", "r²SCAN single point (12 atoms, 360 k-points, spin-polarised): 5.3 min on 16 vCPUs (AMD EPYC).", "Together these used 4.4 vCPU-hours."]}}